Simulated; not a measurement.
{"formula": "Sb2Si3O9", "space_group": "P6_3/m", "property": "Bader charges", "method": {"name": "r²SCAN+rVV10, with Bader's analysis of the density", "program": "our DFT code", "known_error": "In our tests on over 100 crystals, our DFT code's and VASP's mean charges of an element differed by 0.01 e in the median, and by about 0.3 e at most, in perchlorates, where our DFT code's match a calculation with all the electrons."}, "notes": ["Sites are numbered by element in the order of the structure's list, and are given only where an element's atoms differ by 0.05 e or more.", "A Bader charge is not an oxidation state: in a salt it's usually smaller, and in an alloy it also counts how the atoms share the space.", "Our own script averages the atoms' charges, and gives any maximum of the density on a bond between two like atoms of a non-metal or metalloid to those atoms.", "The values leave out spin–orbit coupling.", "The remaining notes are on the crystal's structure and ground state.", "The gap in r²SCAN+rVV10 is typically 20 to 30% too narrow, by our tests."], "structure": {"cell": {"a": 6.879, "c": 9.147}, "sites": [["Sb", "4f", "1/3", "2/3", 0.0188], ["Si", "6h", 0.2799, 0.0753, 0.25], ["O", "6h", 0.0656, 0.8189, 0.25], ["O", "12i", 0.0995, 0.678, 0.6038]], "relaxed_in": "r²SCAN+rVV10", "starting_structure": "a calculated one from the Materials Project"}, "values": {"mean_charges_e": {"Sb": 2.11, "Si": 3.34, "O": -1.58}, "charges_of_unlike_sites_e": {"O1": -1.69, "O2": -1.53}, "mean_basin_volumes_Å3": {"Sb": 18.0, "Si": 2.8, "O": 15.7}}, "ground_state": {"method": "r²SCAN+rVV10", "program": "our DFT code", "energy_above_hull_meV_per_atom": 0, "magnetic_order": "none"}, "run_times": {"this_property": ["Our DFT code, r²SCAN+rVV10 single point with Bader charges (28 atoms, 144 k-points): 19 s on 16 vCPUs (AMD EPYC)."]}}